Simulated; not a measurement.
{"film": "amorphous silicon oxycarbide with 9% C and no H", "guest": "Ag", "charge": "0", "method": "Plane-wave PAW DFT in our DFT code, at Γ, in fixed periodic cells with one added atom of the guest. Many starts were proposed by a learned potential, and r²SCAN found every structure here, with a cutoff of 330 eV, coarse grids and a held total spin. Energies are single points at those structures, with a free spin and the program's search for lower electronic states, in r²SCAN, r²SCAN+rVV10 and PBEsol at 570 eV, and in HSE06 and DD-PBE0 at 510 eV. (The cutoffs are smooth, and the program's warnings quote their upper ends, 10% higher.) Another method may prefer another site, spin or path than r²SCAN's. DD-PBE0 is PBE0 with 1/ε∞ of exact exchange, here 0.39. A full shell with a wide gap was tested for a magnetic state only in r²SCAN. There is no spin–orbit coupling, and no thermal or zero-point term. A cell's highest filled and lowest empty Kohn–Sham levels are given where they lie at the guest, shifted for its images, which can put them outside the gap.", "cells": "The film is modelled by 5 periodic cells, with no surface, which were chosen from 12 for a low energy and a wide gap. Each was built from chosen groups, with no dangling bond, by Wooten, Winer and Weaire's bond switching on our own rough springs, at a chosen 2.3 g/cm³, so its chemistry is assumed, and a deposited film has more defects. The learned potential PET-MAD-S 1.6 then relaxed each, with or without a brief anneal, and kept whichever of 50 or more local disturbances lowered it, and r²SCAN+rVV10 relaxed it to zero stress. This record uses 3 of them.", "check_against_measurements": "This film and charge haven't been checked. In the method's main check, which it missed, singly charged ions' barriers in SiO₂ and As₂Se₃ were about a quarter too low. Six looser comparisons were from 56% too low to 31% too high, and four disputed or doubtful measurements were missed by factors of 2 to 9.", "known_errors": "Cells' barriers scatter by a median 21% of their mean. A missed chain leaves a barrier too high, and a missed site too low. Searched twice as hard from another seed, 11 barriers under 2.8 eV moved by a mean of 7% (37% at worst). Higher ones are usually too high: 11 moved by a mean of 12% (39% at worst), mostly downwards. The RPA, at r²SCAN's structures, differed from 113 full shells' barriers by a mean of 4%, and VASP's r²SCAN from 14 barriers by 1%. In cells four times as large, 9 barriers at charge +1 moved by a mean of 1.4%, and 3 other saddles weren't found again. Real films have rarer and deeper traps, and other defects, than a few small cells do.", "film_alone": {"atoms_in_a_cell": {"Si": 42, "C": 10, "O": 64}, "density_g_per_cm3": 2.38, "r²SCAN_permittivity_at_Γ_as_a_median_of_three_cells": {"static": 4.67, "optical": 2.57}, "gap_at_Γ_eV": {"r²SCAN": 5.34, "r²SCAN+rVV10": 5.29, "PBEsol": 4.69, "HSE06": 6.15, "DD-PBE0": 8.11}}, "definitions": "A cell's barrier is the highest top on the lowest chain of hops found that takes the guest from its lowest site to a site at least 10 Å away, and counts from the lowest site. The search, in r²SCAN, pulled the guest from the low sites in many directions, ran elastic bands between some of them, converged the saddles that mattered, and relaxed to both sides of each. The other methods were run only at the first site and r²SCAN's one or two highest tops, so they can miss their own highest. It's that atom's own barrier, with no field and no other defect. The charge is the whole cell's, and the barrier has no correction for its images. The film's strain energy is that of its atoms as they stand, with the guest taken away, over the untouched film. Its lasting change compares the last site with the first, each emptied and relaxed. Two of the film's atoms count as bonded up to 0.33 Å over their covalent radii's sum, unless both are Si, Ge, B or P and they share two or more N, O or C neighbours. A bond is listed as broken or made only if their distance also changes by over 0.5 Å, and a metal's contacts with metals, Si or Ge aren't listed.", "this_charge's_mean_energy_over_the_stablest_at_mid-gap_eV": {"r²SCAN": 0.78, "HSE06": 0.94}, "mean_barrier_eV": {"r²SCAN": 0.92, "r²SCAN+rVV10": 0.91, "PBEsol": 0.73, "HSE06": 1.0, "DD-PBE0": 0.99}, "methods_spread_percent_of_r²SCAN's": 29, "methods_agree_on_the_cells'_order": true, "rates": {"about": "log₁₀ of the rate a second of such a move, from each method's mean barrier, with an assumed prefactor of 10¹³ a second, no field, and the film and the charge unchanged. An error of 0.2 eV is 1.5 powers of ten at 400 °C.", "100 °C": {"r²SCAN": 0.6, "r²SCAN+rVV10": 0.7, "PBEsol": 3.1, "HSE06": -0.5, "DD-PBE0": -0.4, "r²SCAN's_slowest_and_fastest_cells": [-6.5, 12.2]}, "400 °C": {"r²SCAN": 6.1, "r²SCAN+rVV10": 6.2, "PBEsol": 7.5, "HSE06": 5.5, "DD-PBE0": 5.6, "r²SCAN's_slowest_and_fastest_cells": [2.2, 12.5]}}, "by_cell": {"cell 1": {"search": "231 pulls and 10 bands met 33 sites and 10 converged saddles, in 7,072 force calls, of which the last 3,636 gained little or nothing.", "barrier_eV": {"r²SCAN": 1.45, "r²SCAN+rVV10": 1.38, "PBEsol": 1.14, "HSE06": 1.78, "DD-PBE0": 1.78}, "r²SCAN": {"lowest_site": {"film's_bonds_changed": "none", "neighbours_Å": "none (the nearest is O at 3.07)", "guest's_Bader_charge_e": 0.12, "cell's_moment_μB": 1.0, "guest's_Hirshfeld_moment_μB": 0.7, "highest_filled_level": {"over_the_film's_valence_edge_eV": 3.37, "share_on_the_guest": 0.69}, "lowest_empty_level": {"over_the_film's_valence_edge_eV": 4.38, "share_on_the_guest": 0.59}, "film's_strain_energy_eV": 0.01, "atoms_within_3.6_Å_of_the_guest_xyz": "O -1.33 -0.01 2.77; O -2.76 1.33 -0.32; O 0.28 2.85 -1.17; O 1.91 2.52 0.85; O 2.94 0.32 1.94"}, "highest_top": {"distance_from_the_lowest_site_Å": 5.6, "film's_bonds_changed_since_then": "none", "neighbours_Å": "O 2.25, Si 2.53, O 2.58, O 2.59", "guest's_Bader_charge_e": 0.39, "cell's_moment_μB": 1.0, "guest's_Hirshfeld_moment_μB": 0.3, "highest_filled_level": {"over_the_film's_valence_edge_eV": 3.2, "share_on_the_guest": 0.3}, "lowest_empty_level": {"over_the_film's_valence_edge_eV": 4.21, "share_on_the_guest": 0.36}, "film's_strain_energy_eV": 1.63, "atoms_within_3.6_Å_of_the_guest_xyz": "O -1.96 1.11 -0.09; Si -0.44 -2.10 1.35; O 2.45 -0.50 -0.66; O 0.62 -0.09 -2.51; O 1.21 -2.24 0.99; Si 2.08 0.35 -1.96; O -0.35 -1.11 2.72; Si -2.92 0.15 0.85; Si 2.60 -1.61 0.50; C -2.50 -1.63 0.93; O -2.13 -1.47 -1.76; O 0.81 3.07 0.26; O 2.03 1.89 -1.57; Si -2.27 2.05 -1.40; Si 0.85 2.96 -1.35; C -0.71 2.45 -2.28; Si -0.29 0.96 -3.38; O -2.54 0.57 2.37"}, "hops": [{"top_eV": 1.45, "neighbours_at_the_top_Å": "O 2.25, Si 2.53, O 2.58, O 2.59", "next_site_eV": 0.0, "neighbours_there_Å": "none (the nearest is O at 3.04)", "guest_moves_Å": 11.8, "film's_largest_move_Å": 0.0, "lesser_sites_passed": 4}], "film's_bonds_changed_at_the_end": "none", "lasting_change_in_the_film_eV": 0.0}}, "cell 2": {"search": "196 pulls and 11 bands met 26 sites and 3 converged saddles, in 4,515 force calls, of which the last 3,578 gained little or nothing.", "barrier_eV": {"r²SCAN": 0.06, "r²SCAN+rVV10": 0.1, "PBEsol": 0.04, "HSE06": -0.03, "DD-PBE0": -0.03}, "r²SCAN": {"lowest_site": {"film's_bonds_changed": "none", "neighbours_Å": "none (the nearest is O at 3.14)", "guest's_Bader_charge_e": 0.1, "cell's_moment_μB": 1.0, "guest's_Hirshfeld_moment_μB": 0.73, "highest_filled_level": {"over_the_film's_valence_edge_eV": 3.01, "share_on_the_guest": 0.73}, "lowest_empty_level": {"over_the_film's_valence_edge_eV": 4.07, "share_on_the_guest": 0.66}, "film's_strain_energy_eV": 0.0, "atoms_within_3.6_Å_of_the_guest_xyz": "O -1.11 2.59 -1.39; O 0.81 -2.38 -2.03; O -0.97 -3.04 0.71; O -3.09 -1.02 -1.30"}, "highest_top": {"distance_from_the_lowest_site_Å": 3.3, "film's_bonds_changed_since_then": "none", "neighbours_Å": "none (the nearest is O at 3.25)", "guest's_Bader_charge_e": 0.08, "cell's_moment_μB": 1.0, "guest's_Hirshfeld_moment_μB": 0.78, "highest_filled_level": {"over_the_film's_valence_edge_eV": 3.01, "share_on_the_guest": 0.77}, "lowest_empty_level": {"over_the_film's_valence_edge_eV": 4.14, "share_on_the_guest": 0.7}, "film's_strain_energy_eV": 0.0, "atoms_within_3.6_Å_of_the_guest_xyz": "O -0.11 1.57 -2.84; O -1.37 0.31 2.96; O 0.22 -1.74 2.91; O -3.04 1.77 -0.27"}, "hops": [{"top_eV": 0.06, "top_is": "a site with next to no barrier beside it", "neighbours_at_the_top_Å": "none (the nearest is O at 3.25)", "next_site_eV": 0.01, "neighbours_there_Å": "none (the nearest is O at 2.90)", "guest_moves_Å": 11.3, "film's_largest_move_Å": 0.1, "lesser_sites_passed": 2}], "film's_bonds_changed_at_the_end": "none", "lasting_change_in_the_film_eV": 0.0}}, "cell 3": {"search": "146 pulls and 23 bands met 45 sites and 9 converged saddles, in 5,037 force calls, until nothing was left to try.", "barrier_eV": {"r²SCAN": 1.25, "r²SCAN+rVV10": 1.24, "PBEsol": 1.01, "HSE06": 1.25, "DD-PBE0": 1.23}, "r²SCAN": {"lowest_site": {"film's_bonds_changed": {"broken": {"Si–C": 2}}, "neighbours_Å": "C 2.17, O 2.32, C 2.34, O 2.37", "guest's_Bader_charge_e": 0.63, "cell's_moment_μB": 1.0, "guest's_Hirshfeld_moment_μB": 0.24, "highest_filled_level": {"over_the_film's_valence_edge_eV": 1.63, "share_on_the_guest": 0.26}, "lowest_empty_level": {"over_the_film's_valence_edge_eV": 2.49, "share_on_the_guest": 0.24}, "film's_strain_energy_eV": 3.07, "atoms_within_3.6_Å_of_the_guest_xyz": "C 0.14 2.13 0.41; O -0.74 -2.12 0.58; C -2.33 -0.09 -0.22; O 1.70 -0.85 1.41; Si -0.28 1.93 2.19; Si -2.36 -1.79 0.41; O -1.31 1.79 -2.05; Si -2.26 0.44 -1.97; Si -1.14 2.78 -0.73; O 1.76 -2.47 -0.80; O 0.53 0.76 3.00; Si 2.17 -2.26 0.76; O -1.85 1.43 2.28; Si -2.88 1.21 1.01; Si 1.80 2.84 0.28; O -1.61 -0.76 -2.95; Si 1.80 -0.24 3.00"}, "highest_top": {"distance_from_the_lowest_site_Å": 0.1, "film's_bonds_changed_since_then": "none", "neighbours_Å": "C 2.15, O 2.43, C 2.45, O 2.61, Si 2.76", "guest's_Bader_charge_e": 0.45, "cell's_moment_μB": 1.0, "guest's_Hirshfeld_moment_μB": 0.02, "highest_filled_level": {"over_the_film's_valence_edge_eV": 1.88, "share_on_the_guest": 0.18}, "lowest_empty_level": {"over_the_film's_valence_edge_eV": 3.25, "share_on_the_guest": 0.06}, "film's_strain_energy_eV": 4.08, "atoms_within_3.6_Å_of_the_guest_xyz": "C 0.06 2.11 0.41; O -0.80 -2.23 0.57; C -2.43 -0.19 -0.26; O 1.60 -1.24 1.66; Si 1.75 0.31 2.11; Si -0.44 1.93 2.17; O -1.39 1.68 -2.09; Si -1.23 2.68 -0.79; Si -2.42 -1.85 0.36; O 0.45 0.77 2.94; Si -2.36 0.33 -1.98; O 1.66 -2.57 -0.80; O -1.98 1.38 2.23; Si -2.98 1.09 0.93; Si 1.69 2.84 0.21; Si 2.10 -2.49 0.76; O -1.73 -0.85 -3.00; O 2.66 2.19 -0.94"}, "hops": [{"top_eV": 1.25, "neighbours_at_the_top_Å": "C 2.15, O 2.43, C 2.45, O 2.61, Si 2.76", "next_site_eV": 0.87, "neighbours_there_Å": "C 2.27, Si 2.36, C 2.38, O 2.52", "guest_moves_Å": 0.3, "film's_largest_move_Å": 1.4, "lesser_sites_passed": 1}, {"top_eV": 1.14, "neighbours_at_the_top_Å": "Si 2.37, C 2.55, O 2.64, O 2.69, Si 2.74, C 2.76", "next_site_eV": 0.21, "neighbours_there_Å": "none (the nearest is O at 2.96)", "guest_moves_Å": 5.9, "film's_largest_move_Å": 2.1, "lesser_sites_passed": 1}, {"top_eV": 0.69, "neighbours_at_the_top_Å": "O 2.47, O 2.62, O 2.68", "next_site_eV": 0.2, "neighbours_there_Å": "O 2.64", "guest_moves_Å": 9.1, "film's_largest_move_Å": 0.0, "lesser_sites_passed": 1}], "film's_bonds_changed_at_the_end": {"made": {"Si–C": 2}}, "lasting_change_in_the_film_eV": -2.81}}}, "doubts": ["Some of these results are doubtful; see the notes after them."], "notes_on_the_results": {"doubts": ["In cell 1 a clearly lower chain goes 9.5 Å, so the barrier depends much on the distance that is asked.", "In the single step over the highest top in cell 3, one of the film's atoms moves 1.1 Å, and the guest only 0.1 Å. That may be what frees the guest, or a lower chain may avoid it."]}, "run_times": ["further relaxations at one charge, in r²SCAN at the searches' cutoff, in our DFT code, 3 runs (117 atoms): 69 to 105 s each on one H100.", "a stretch of the search for hops, in r²SCAN at the searches' cutoff, in our DFT code, 3 runs (117 atoms): 894 to 1,386 s each on one H100.", "single points in r²SCAN, with the search for lower states, in our DFT code, 7 runs (116 to 117 atoms): 130 to 578 s each on 8 vCPUs (AMD EPYC 9755).", "single points in r²SCAN, then r²SCAN+rVV10, then PBEsol, with the search for lower states, in our DFT code, 7 runs (117 atoms): 202 to 544 s each on 8 vCPUs (AMD EPYC 9755).", "single points in HSE06, then DD-PBE0, with the search for lower states, in our DFT code, 7 runs (117 atoms): 25 to 46 s each on one H100.", "relaxations of the film with the guest taken out, in r²SCAN at the searches' cutoff, in our DFT code, 3 runs (116 atoms): 95 to 113 s each on 4 vCPUs (AMD EPYC 9755).", "bands that could complete a lower chain, in r²SCAN at the searches' cutoff, in our DFT code (117 atoms): 29 s on one H100."]}